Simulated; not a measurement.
{"formula": "Ag5Au4Ga", "space_group": "P-1", "property": "Mössbauer parameters", "of": {"nucleus": "197Au"}, "method": {"name": "r²SCAN", "program": "dft", "known_error": "Those of linear gold(I) were 11 to 38% too small, and those of square-planar gold(III) up to 1.9 mm/s off, most of all where the measured one is near zero."}, "notes": ["Spin–orbit coupling is left out, which can move the gradients at and beside Au. In our tests it moved some heavy elements' by next to nothing, and Bi's in Bi₂Se₃ by over half.", "Where the asymmetry is near 1, the signs and Vzz's axis say little."], "structure": {"cell": {"a": 4.983, "b": 5.802, "c": 6.465, "alpha": 76.48, "beta": 75.45, "gamma": 75.61}, "sites": [["Ag", "1a", 0, 0, 0], ["Ag", "2i", 0.2071, 0.2955, 0.6028], ["Ag", "2i", 0.3961, 0.0963, 0.2029], ["Au", "2i", 0.1951, 0.7908, 0.6091], ["Au", "2i", 0.3874, 0.6006, 0.1961], ["Ga", "1c", 0, 0.5, 0]], "relaxed_in": "r²SCAN", "starting_structure": "a calculated one from the Alexandria database"}, "values": {"sites": {"Au1": {"isomer_shift_mm_per_s": null, "quadrupole_splitting_mm_per_s": 0.44, "Vzz_1e21_V_per_m2": 3.72, "asymmetry": 0.87, "Vzz_axis": "at 26° to its shortest bond (to Ga)"}, "Au2": {"isomer_shift_mm_per_s": null, "quadrupole_splitting_mm_per_s": 0.62, "Vzz_1e21_V_per_m2": 5.73, "asymmetry": 0.38, "Vzz_axis": "at 35° to its shortest bond (to Ga)"}}}, "ground_state": {"method": "r²SCAN", "program": "dft", "energy_above_hull_meV_per_atom": 32, "magnetic_order": "none"}, "notes_on_the_results": {"notes": ["The parameters are for atoms at rest. Velocities are for the γ ray of 77.3 keV. The splitting has the sign of eQVzz, for the ground level's tabulated quadrupole moment Q of +547 mb (Stone, IAEA, INDC(NDS)-0833, 2021). A site's number counts its element's sites in the structure's order.", "At Au1 the isomer shift comes out as +0.94 mm/s.", "At Au2 the isomer shift comes out as +1.03 mm/s.", "By Löwdin's projections in the DFT code, Au1's d orbitals hold 9.77 electrons, and dxy + dx²−y² − (dxz + dyz)/2 − dz² is +0.02, with z along the axis of Vzz; Au2's d orbitals hold 9.76 electrons, and dxy + dx²−y² − (dxz + dyz)/2 − dz² is +0.02, with z along the axis of Vzz. These counts move charge from anions to cations, so they compare only between sites with like neighbours, and to about 0.03 electron. A positive imbalance makes Vzz more positive, but uneven p orbitals, which aren't counted, often outweigh it.", "The isomer shift is against a source in Pt, from the density at the nucleus by a straight line that is fitted to the measured shifts of 12 sites. It misses those by nearly a fifth of their range, so the shift isn't given as a value."]}, "run_times": {"this_property": ["r²SCAN single point with electric field gradients (10 atoms, 2,431 k-points): 2.9 min on 16 vCPUs (Intel Xeon).", "r²SCAN single point with electric field gradients on a coarser k-mesh as a check (10 atoms, 1,170 k-points): 54 s on 16 vCPUs (Intel Xeon).", "r²SCAN single point (10 atoms, 560 k-points): 37 s on 16 vCPUs (AMD EPYC).", "Together these used 70 vCPU-minutes."]}}